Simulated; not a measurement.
{"material": "amorphous Zr₀.₇Al₀.₃O₁.₅₉N₀.₁₈ on GaN", "family": "amorphous insulators on GaN and silicon carbide", "design": {"channel": "GaN", "host": "Zr", "guest": "Al", "share": 0.3, "nitrogen": 0.1}, "what": "one cell of amorphous Zr₀.₇Al₀.₃O₁.₅₉N₀.₁₈", "formula": "Al12Zr28N8O62", "method": "Quenched from the melt with the learned potential PET-MAD, which also gave the vibrations, and relaxed with its cell in r²SCAN (our DFT code). The gap with vibrations is from one snapshot, so its difference from the gap at rest is noisy. A gap is at Γ. It passes over one filled level for every 20 anions, and up to as many empty ones that are spread over fewer than ten atoms. The optical permittivity is from r²SCAN in VASP.", "check_against_measurements": {"summary": "Barriers for holes were compared with 18 photoemission values from three groups, mostly of simple oxides on GaN. A change of insulator within one group's values was 0.63 eV off, against 1.03 eV for predicting no change, but among the metal oxides alone it was hardly better than predicting no change. Barriers for electrons failed the same check (1.6 eV off, no better than no change), and oxynitrides, the interface's own dipole and the other properties are unchecked.", "properties": {"barrier for holes": {"bar": "missed, with an error in a change of 0.63 eV, where 0.5 was allowed and predicting no change gives 1.03", "least_change_taken_as_resolved": "0.65 eV"}}, "failed": {"barrier for electrons": "an error in a change of 1.63 eV, against a bar of 0.50 and 1.60 for predicting no change"}}, "known_limit": "Against 12 measured cases on GaN and SiC, ten of this method's conduction edges were within about 0.8 eV, as often high as low. MgO's was about 3 eV too low, and that of an oxide of Al and Ti 1.5 eV too high. So a change in the barrier for electrons between insulators was no better than predicting none.", "caveats": ["By our own rule, a cell is partly crystallised if its cations' strongest Bragg peak is over half a perfect crystal's. Glassy ones have 0.15 to 0.4 of it, and some lie between.", "The hybrid's gaps of these glasses can miss those of real films by about 2 eV either way. Silica's is 9.9 eV against a measured 8.9 (Afanas'ev and Stesmans, 2000), and MgO's barriers on GaN are 2.3 eV for holes and 0.1 for electrons, against a measured 1.2 and 2.8 (Supardan and colleagues, 2019)."], "quench_ps": 14.1, "partly_crystallised": false, "density_g_cm3": 4.608, "optical_permittivity_zz": 4.271, "gap_ev": {"r2scan": 3.785, "hse06": 4.709, "dielectric_dependent_pbe0": 5.33, "dielectric_dependent_pbe0_with_vibrations": 5.198}, "cations": {"Al": {"anions_around": 4.25, "median_bond_angstrom": 1.783}, "Zr": {"anions_around": 6.286, "median_bond_angstrom": 2.146}}, "largest_force_left_ev_angstrom": 0.035, "structure_from_learned_potential": {"lattice_angstrom": [[11.276, 0.0, 0.0], [0.0, 11.276, 0.0], [0.0, 0.0, 11.276]], "sites_fractional": [["Al", 0.3953, 0.3818, 0.7115], ["O", 0.8101, 0.7889, 0.1458], ["O", 0.5941, 0.2248, 0.8152], ["Al", 0.0343, 0.8858, 0.8471], ["O", 0.8668, 0.0481, 0.6872], ["O", 0.6883, 0.0474, 0.9432], ["O", 0.3758, 0.6748, 0.8139], ["Zr", 0.0276, 0.4654, 0.4068], ["O", 0.2852, 0.4679, 0.6466], ["O", 0.3888, 0.6609, 0.3088], ["O", 0.9507, 0.5408, 0.8076], ["O", 0.5506, 0.6165, 0.9453], ["O", 0.9727, 0.5383, 0.5726], ["O", 0.4845, 0.7913, 0.6577], ["Zr", 0.6099, 0.886, 0.5632], ["Al", 0.8028, 0.2589, 0.4406], ["Zr", 0.2505, 0.5743, 0.2169], ["O", 0.8599, 0.3889, 0.3677], ["Al", 0.8556, 0.7706, 0.4451], ["Zr", 0.2763, 0.8253, 0.0399], ["O", 0.495, 0.421, 0.0355], ["Al", 0.6026, 0.2562, 0.2403], ["Zr", 0.8228, 0.0434, 0.3071], ["O", 0.9968, 0.8126, 0.5137], ["Zr", 0.1023, 0.9811, 0.2368], ["O", 0.7248, 0.4586, 0.935], ["O", 0.7162, 0.1922, 0.326], ["O", 0.6418, 0.4054, 0.2315], ["O", 0.7149, 0.007, 0.1626], ["Zr", 0.1653, 0.3563, 0.9385], ["Zr", 0.1115, 0.4872, 0.6951], ["O", 0.0117, 0.8327, 0.2682], ["O", 0.3454, 0.6564, 0.0751], ["O", 0.818, 0.5197, 0.1647], ["Zr", 0.371, 0.5387, 0.9428], ["Zr", 0.3857, 0.8414, 0.3555], ["N", 0.044, 0.3352, 0.7823], ["Zr", 0.3508, 0.6633, 0.6327], ["O", 0.0361, 0.4846, 0.2262], ["N", 0.1906, 0.5286, 0.8586], ["O", 0.9215, 0.953, 0.9418], ["Zr", 0.5245, 0.7908, 0.8501], ["Al", 0.5257, 0.6179, 0.3827], ["O", 0.1484, 0.7982, 0.9075], ["O", 0.0077, 0.4379, 0.0045], ["Al", 0.9286, 0.409, 0.1403], ["Zr", 0.9534, 0.682, 0.1922], ["Zr", 0.0625, 0.6379, 0.9275], ["Zr", 0.6066, 0.4404, 0.5828], ["O", 0.7109, 0.3065, 0.551], ["Zr", 0.8024, 0.8041, 0.9555], ["N", 0.139, 0.1751, 0.9328], ["O", 0.2613, 0.8607, 0.2307], ["Zr", 0.9866, 0.0016, 0.5679], ["Zr", 0.2931, 0.2745, 0.315], ["Al", 0.6447, 0.546, 0.8291], ["O", 0.6519, 0.5261, 0.4295], ["Zr", 0.4976, 0.26, 0.9519], ["O", 0.6334, 0.8312, 0.0098], ["N", 0.9508, 0.0689, 0.1822], ["O", 0.2297, 0.161, 0.192], ["O", 0.1178, 0.6698, 0.1057], ["O", 0.2552, 0.4446, 0.07], ["O", 0.4587, 0.9701, 0.4631], ["O", 0.3501, 0.341, 0.858], ["O", 0.5592, 0.7727, 0.4066], ["N", 0.4188, 0.8923, 0.9547], ["O", 0.1734, 0.9731, 0.063], ["O", 0.8624, 0.6381, 0.3564], ["O", 0.8587, 0.2869, 0.0714], ["O", 0.3323, 0.4387, 0.2913], ["O", 0.1054, 0.0365, 0.4146], ["Zr", 0.8843, 0.3769, 0.8854], ["O", 0.2801, 0.7855, 0.4958], ["O", 0.5045, 0.9103, 0.2108], ["Zr", 0.8401, 0.1028, 0.038], ["Zr", 0.0279, 0.152, 0.7913], ["O", 0.6195, 0.6376, 0.2309], ["O", 0.649, 0.9078, 0.7615], ["O", 0.3935, 0.1225, 0.0018], ["O", 0.5846, 0.1935, 0.0997], ["O", 0.9053, 0.6668, 0.0103], ["O", 0.9416, 0.7668, 0.804], ["O", 0.5161, 0.4782, 0.7559], ["O", 0.7671, 0.7537, 0.5765], ["O", 0.1622, 0.6634, 0.6386], ["O", 0.7213, 0.6901, 0.8251], ["O", 0.4655, 0.5723, 0.5272], ["Al", 0.1324, 0.7266, 0.4972], ["Zr", 0.6615, 0.8222, 0.2421], ["O", 0.3052, 0.1703, 0.4729], ["N", 0.7647, 0.8898, 0.3844], ["O", 0.0785, 0.1552, 0.6153], ["N", 0.1303, 0.3207, 0.4128], ["Zr", 0.4878, 0.1468, 0.4985], ["O", 0.7327, 0.5085, 0.6967], ["Zr", 0.5468, 0.9982, 0.0541], ["Al", 0.1491, 0.1762, 0.483], ["Zr", 0.855, 0.6469, 0.6908], ["Al", 0.7577, 0.5071, 0.316], ["N", 0.622, 0.0661, 0.591], ["O", 0.1336, 0.6198, 0.3788], ["O", 0.4794, 0.2263, 0.3328], ["O", 0.4714, 0.3061, 0.5996], ["Al", 0.2401, 0.1115, 0.0407], ["O", 0.8907, 0.1301, 0.4588], ["O", 0.8593, 0.1957, 0.862], ["Zr", 0.6361, 0.5195, 0.0912], ["Zr", 0.7008, 0.0835, 0.7559], ["O", 0.0788, 0.9719, 0.7305]]}, "structure_after_r2scan": {"lattice_angstrom": [[11.043, 0.064, -0.161], [0.064, 11.208, -0.411], [-0.161, -0.411, 11.611]], "sites_fractional": [["Al", 0.4053, 0.3887, 0.7067], ["O", 0.7877, 0.8346, 0.1856], ["O", 0.5743, 0.1813, 0.839], ["Al", 0.0698, 0.8799, 0.8556], ["O", 0.8854, 0.0289, 0.6779], ["O", 0.7361, 0.0318, 0.981], ["O", 0.3767, 0.6816, 0.8174], ["Zr", 0.0342, 0.4566, 0.4083], ["O", 0.289, 0.4722, 0.6499], ["O", 0.3749, 0.6558, 0.3065], ["O", 0.9519, 0.5369, 0.8099], ["O", 0.5576, 0.6148, 0.9371], ["O", 0.9772, 0.5349, 0.5754], ["O", 0.494, 0.7892, 0.6643], ["Zr", 0.6163, 0.8819, 0.5605], ["Al", 0.7992, 0.2574, 0.4006], ["Zr", 0.2365, 0.5609, 0.21], ["O", 0.857, 0.3974, 0.3658], ["Al", 0.8471, 0.7673, 0.4568], ["Zr", 0.3085, 0.8457, 0.0651], ["O", 0.5025, 0.4217, 0.0191], ["Al", 0.5989, 0.2533, 0.2261], ["Zr", 0.8139, 0.0106, 0.2813], ["O", 0.9948, 0.8114, 0.5176], ["Zr", 0.1063, 0.9933, 0.2455], ["O", 0.7369, 0.46, 0.9142], ["O", 0.735, 0.1887, 0.2744], ["O", 0.6517, 0.3996, 0.2042], ["O", 0.6382, 0.9932, 0.2264], ["Zr", 0.1794, 0.3462, 0.9308], ["Zr", 0.1149, 0.4808, 0.7026], ["O", 0.988, 0.8656, 0.2903], ["O", 0.3274, 0.6639, 0.0764], ["O", 0.8386, 0.5296, 0.1613], ["Zr", 0.3701, 0.5501, 0.9441], ["Zr", 0.367, 0.8357, 0.3675], ["N", 0.0643, 0.3214, 0.7767], ["Zr", 0.3524, 0.6604, 0.6417], ["O", 0.0696, 0.4336, 0.2329], ["N", 0.1911, 0.5314, 0.8647], ["O", 0.9481, 0.9708, 0.9166], ["Zr", 0.528, 0.7905, 0.849], ["Al", 0.5008, 0.6013, 0.3875], ["O", 0.1577, 0.7885, 0.9432], ["O", 0.0202, 0.4509, 0.0002], ["Al", 0.9516, 0.4181, 0.1309], ["Zr", 0.9249, 0.7149, 0.1964], ["Zr", 0.0564, 0.6365, 0.9466], ["Zr", 0.6082, 0.4405, 0.5636], ["O", 0.6787, 0.2834, 0.4936], ["Zr", 0.8065, 0.8428, 0.916], ["N", 0.0658, 0.1947, 0.9687], ["O", 0.2406, 0.8602, 0.2461], ["Zr", 0.9641, 0.0046, 0.5275], ["Zr", 0.2934, 0.2778, 0.3344], ["Al", 0.6546, 0.5463, 0.8154], ["O", 0.6378, 0.5173, 0.408], ["Zr", 0.4701, 0.2537, 0.9561], ["O", 0.6482, 0.8248, 0.9949], ["N", 0.9498, 0.068, 0.1775], ["O", 0.2074, 0.1687, 0.2146], ["O", 0.0858, 0.6515, 0.1304], ["O", 0.2652, 0.4479, 0.0646], ["O", 0.4801, 0.9667, 0.4448], ["O", 0.3572, 0.3531, 0.8417], ["O", 0.5471, 0.7549, 0.4137], ["N", 0.4326, 0.9139, 0.9563], ["O", 0.1859, 0.9841, 0.076], ["O", 0.8504, 0.6473, 0.3506], ["O", 0.8594, 0.3082, 0.0565], ["O", 0.3304, 0.4354, 0.2947], ["O", 0.1186, 0.0406, 0.4171], ["Zr", 0.8994, 0.3715, 0.8804], ["O", 0.2792, 0.7837, 0.5051], ["O", 0.4659, 0.8583, 0.1874], ["Zr", 0.8963, 0.1282, 0.0279], ["Zr", 0.0261, 0.1259, 0.7814], ["O", 0.6324, 0.6327, 0.2119], ["O", 0.6773, 0.9066, 0.7795], ["O", 0.3034, 0.2025, 0.9896], ["O", 0.5463, 0.1755, 0.0953], ["O", 0.8943, 0.7213, 0.0165], ["O", 0.9603, 0.7674, 0.8016], ["O", 0.5242, 0.4921, 0.7346], ["O", 0.7638, 0.7382, 0.5791], ["O", 0.1663, 0.6656, 0.6436], ["O", 0.726, 0.6889, 0.8104], ["O", 0.4574, 0.5598, 0.5242], ["Al", 0.1303, 0.7209, 0.5075], ["Zr", 0.63, 0.8127, 0.2662], ["O", 0.3253, 0.1668, 0.4804], ["N", 0.7583, 0.8983, 0.4191], ["O", 0.0779, 0.1302, 0.6126], ["N", 0.1413, 0.3199, 0.4484], ["Zr", 0.5141, 0.152, 0.4922], ["O", 0.7409, 0.4966, 0.6782], ["Zr", 0.576, 0.9843, 0.0614], ["Al", 0.1677, 0.1714, 0.5029], ["Zr", 0.8639, 0.6415, 0.6884], ["Al", 0.7521, 0.5116, 0.3005], ["N", 0.6247, 0.0615, 0.6073], ["O", 0.1266, 0.6135, 0.3869], ["O", 0.486, 0.2311, 0.3301], ["O", 0.4831, 0.3057, 0.6008], ["Al", 0.1888, 0.1362, 0.0608], ["O", 0.8815, 0.126, 0.432], ["O", 0.8473, 0.2, 0.8349], ["Zr", 0.6528, 0.5138, 0.0715], ["Zr", 0.7069, 0.0809, 0.7645], ["O", 0.1365, 0.9856, 0.7807]]}, "run_times": ["r²SCAN and HSE06 on the channel's crystal in our DFT code (4 atoms): 11 s on 16 vCPUs (Intel Xeon).", "melt, quench and vibrations of the glass with PET-MAD, 6 runs (110 atoms): 2,106 to 2,464 s each on 4 vCPUs (AMD EPYC).", "r²SCAN relaxation of the glass in our DFT code, 6 runs (110 atoms): 130 to 495 s each on 16 vCPUs (AMD EPYC, Intel Xeon).", "levels of the glass in our DFT code, once with HSE06 and twice with dielectric-dependent PBE0, 6 runs (110 atoms): 239 to 663 s each on 16 vCPUs (AMD EPYC, Intel Xeon).", "melt and quench of the insulator on the channel with PET-MAD, 10 runs (287 atoms): 683 to 1,564 s each on 16 vCPUs (AMD EPYC, Intel Xeon).", "r²SCAN relaxation of the stack in our DFT code, 10 runs (377 atoms): 298 to 596 s each on 16 vCPUs (AMD EPYC, Intel Xeon)."]}